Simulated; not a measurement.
{"formula": "CrPaGe2O8", "space_group": "I-4m2", "property": "orbital make-up of the electronic states", "method": {"name": "r²SCAN+U (U = 1 eV on Cr), with Löwdin's projections of the states", "program": "our DFT code", "known_error": "In our tests on eleven compounds of Cr to Ni, VASP's U, which acts on other orbitals than our DFT code's, gave the d states 1 to 9 points more of the valence edge, in one made the lowest empty state another band's, and moved the d states' centre up by up to 0.4 eV and the anion's p down by up to 0.6 in the five where those were compared, while another choice of orbitals often changes a share by 10 to 60% of itself."}, "notes": ["Our DFT code projects the states on free atoms' orbitals, made orthogonal by Löwdin's method, and our own script averages over energy, so counts and shares are approximate.", "A shell's centre is the mean energy of the middle 80% of its filled states, over all its element's atoms, and its marks are the means around their 10% and 90% points. Its count includes its share of the bonds, so a formally empty shell has one too.", "What a shell has below the lowest energy that is counted, as in the 2s bands of N, O and F, is left out, so its count can be short.", "Energies are from the valence-band top, and states are counted down to −12 eV, or −17 for Ge 4s. A shell may have gaps between its marks, so its centre is a mean and needn't be a level. Weight in a distant band can pull a mark far out, and the centre too.", "The U lowers the filled states of the shell that it acts on and raises the empty ones, so these figures depend on its size.", "In reality the 5f states of Pa are much changed by spin–orbit coupling and by correlation, which are left out, so their figures are only a rough guide.", "The shares of the highest filled and the lowest empty state are means over any states that are degenerate with them. Those within 0.3 eV can differ, since a flatter band nearby can outweigh that state.", "The rest of the states lies in shells that aren't named, such as most elements' outer s, or in no orbital, as between the atoms. Most metals' empty p shells aren't projected on, so their neighbours' counts and shares take in part of that weight.", "The d shell of Pa is wide enough to take in part of the neighbours' states, so its weight in the filled states can be too high.", "The remaining notes are on the crystal's structure and ground state.", "Few compounds of Pa have been made, so a missing competing phase is likelier than usual.", "In our tests on oxides, the gap in r²SCAN with a U missed measured ones by 0.5 eV on average, and was about as often too wide as too narrow.", "r²SCAN+U can choose the wrong magnetic order, or give one to a crystal that really has none."], "values": {"filled_shells": {"Cr 3d": {"electrons_per_atom": 3.9, "centre_eV": -2.08, "lower_mark_eV": -4.3, "upper_mark_eV": -0.2}, "Pa 6d": {"electrons_per_atom": 1.5, "centre_eV": -3.61, "lower_mark_eV": -6.0, "upper_mark_eV": -1.6}, "Pa 5f": {"electrons_per_atom": 1.4, "centre_eV": -2.31, "lower_mark_eV": -4.8, "upper_mark_eV": -0.8}, "Ge 4s": {"electrons_per_atom": 0.6, "centre_eV": -7.15, "lower_mark_eV": -11.8, "upper_mark_eV": -5.0}, "Ge 4p": {"electrons_per_atom": 0.9, "centre_eV": -4.1, "lower_mark_eV": -5.2, "upper_mark_eV": -2.1}, "O 2p": {"electrons_per_atom": 4.9, "centre_eV": -2.46, "lower_mark_eV": -5.4, "upper_mark_eV": -0.6}}, "shares_within_0.3_eV_of_the_valence_band_top_percent": {"O 2p": 60, "Cr 3d": 32, "Pa 5f": 2, "Pa 6d": 1, "Ge 4p": 1, "the rest": 5}, "shares_within_0.3_eV_of_the_conduction_band_bottom_percent": {"Cr 3d": 75, "O 2p": 15, "Pa 5f": 2, "Ge 4s": 1, "Ge 4p": 1, "the rest": 6}, "shares_of_the_highest_filled_state_percent": {"O 2p": 68, "Cr 3d": 26, "Pa 6d": 1, "Pa 5f": 1, "the rest": 4}, "shares_of_the_lowest_empty_state_percent": {"Cr 3d": 78, "O 2p": 10, "Pa 5f": 3, "Ge 4s": 2, "the rest": 6}}, "structure": {"cell": {"a": 6.725, "c": 6.438}, "sites": [["Cr", "2a", 0, 0, 0], ["Pa", "2c", 0, 0.5, 0.25], ["Ge", "2b", 0, 0, 0.5], ["Ge", "2d", 0, 0.5, 0.75], ["O", "8i", 0.1849, 0, 0.6865], ["O", "8i", 0.3059, 0, 0.063]], "relaxed_in": "r²SCAN+U (U = 1 eV on Cr)", "starting_structure": "a calculated one from the Alexandria database"}, "ground_state": {"method": "r²SCAN+U", "program": "our DFT code", "energy_above_hull_meV_per_atom": 216, "magnetic_order": "antiferromagnetic"}, "run_times": {"this_property": ["Our DFT code, r²SCAN+U single point with density of states (24 atoms, 4×4×4 k-mesh, 9×9×9 k-mesh for the density of states, spin-polarised): 36 s on 16 vCPUs (AMD EPYC)."]}}